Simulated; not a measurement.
{"formula": "CsLiCN2", "space_group": "P2/c", "property": "point defect", "of": {"defect": "interstitial H"}, "method": {"name": "DD-RSH-CAM supercell at one k-point, with the atoms held where r²SCAN left them after a search in PBEsol, and corrected for its size", "program": "VASP 6.6.1, with our DFT code for the band gap and the permittivities, and pydefect 0.10.1 for the correction", "known_error": "Hydrogen's levels were 0.13 eV from measured ones on average in eight semiconductors, though in wide gaps it came out deep where a shallow state is also seen."}, "notes": ["Charges from +1 to −1 were calculated, in a supercell of 60 atoms whose images lie 10.2 Å apart. There, at one mean-value k-point, away from Γ, VASP relaxed eight defect structures with PBEsol, and then, with r²SCAN, the best at each charge that the defect held. A relaxation stops, often at its first step in the second functional, once it is predicted to gain under 4 meV more in the first or 8 meV in the second, and that gain is counted. One that runs out of steps may have up to 50 meV left. The size correction (after Kumagai and Oba) uses a static permittivity of 9 to 49 by axis.", "VASP then ran DD-RSH-CAM on four of the defect's structures and on the perfect cell, with the atoms held. Those are the states that were stable in r²SCAN or might become so, and the hybrid hasn't tested any other charge. The valence-band top is the perfect cell's highest level, moved by r²SCAN's step from its k-point to the true top, and the gap of 5.5 eV is DD-RSH-CAM's by our DFT code. DD-RSH-CAM's share of exact exchange falls from 100% at short range to 32% at long range, which is the inverse of the crystal's electronic permittivity, and is half way between at 0.4 Å.", "Only its likeliest places were calculated, so a lower one may have been missed. Only the nearest neighbours are listed, so longer bonds may be left out.", "The remaining notes are on the crystal's structure and ground state.", "The gap in r²SCAN is typically 20 to 30% too narrow, by our tests."], "caution": "Some of these results are doubtful; see the notes after them.", "values": {"host_band_gap_eV": 5.45, "stable_charges": [1, -1], "transition_levels": [{"charges": "+1/-1", "above_valence_band_eV": 3.19, "below_conduction_band_eV": 2.27}]}, "structure": {"cell": {"a": 6.224, "b": 4.709, "c": 5.969, "beta": 112.86}, "sites": [["Cs", "2e", 0, 0.2414, 0.25], ["Li", "2f", 0.5, 0.9938, 0.25], ["C", "2b", 0.5, 0.5, 0], ["N", "4g", 0.377, 0.2849, 0.9515]], "relaxed_in": "r²SCAN", "starting_structure": "a calculated one from the Alexandria database"}, "ground_state": {"method": "r²SCAN", "program": "our DFT code", "energy_above_hull_meV_per_atom": 51, "magnetic_order": "none"}, "notes_on_the_results": {"notes": ["As the Fermi level rises through the gap, the defect's charge goes from +1 to −1. (+1/−1) lies 3.19 eV above the valence-band top and 2.27 eV below the conduction-band bottom. It takes more than one electron at once (negative U), and there the charge 0 lies 1.02 eV higher.", "Counting from the valence-band top, the study from r²SCAN's energies, in HSE06's gap of 4.0 eV, has (+1/−1) at 2.23 eV. That puts (+1/−1) 1.78 eV below HSE06's conduction-band bottom.", "At a charge of +1, it has 1 N at 1.03 Å. At a charge of −1, it has 1 Li at 1.90 Å and 2 Cs at 2.56 Å, and 4 Cs atoms have moved 0.6 to 0.7 Å off their sites.", "At a charge of +1, DD-RSH-CAM leaves a force of 1.1 eV/Å, net of any in the perfect cell, on an atom, so that state might gain up to some tenths of an eV by relaxing.", "In r²SCAN the lowest state at a charge of −1 came from the proton's own structure, and lies 0.11 eV below the best from the other starting structures."]}, "run_times": {"this_property": ["Our DFT code, r²SCAN DFPT permittivity and Born charges with their ground state (10 atoms, 60 k-points, further k-points of its own for the field's response): 10 s on 16 vCPUs (Intel Xeon).", "Our DFT code, RPA@r²SCAN dielectric matrix at one q-point with its ground state (10 atoms, 4 k-points, 673 empty bands, 150 eV screening cutoff): 15 s on 16 vCPUs (Intel Xeon).", "Our DFT code, DD-RSH-CAM single point (10 atoms, 36 k-points): 22 s on 16 vCPUs (Intel Xeon).", "Our DFT code, DD-RSH-CAM's screened stand-in single point with band energies (10 atoms, 36 k-points, bands at 5 k-points): 53 s on 16 vCPUs (Intel Xeon).", "Our DFT code, r²SCAN single point (10 atoms, 60 k-points): 9 s on 4 vCPUs (Intel Xeon).", "Our DFT code, HSE06 single point with band energies (10 atoms, 36 k-points, bands at 5 k-points): 46 s on 16 vCPUs (Intel Xeon).", "Our DFT code, r²SCAN single point with band energies (10 atoms, 126 k-points, bands at 4 k-points): 10 s on 4 vCPUs (Intel Xeon).", "Our DFT code, r²SCAN DFPT Γ-point phonons, permittivity and Born charges with their ground state (10 atoms, 60 k-points, further k-points of its own for the field's response): 19 s on 16 vCPUs (Intel Xeon).", "pydefect, finite-size charge corrections, 12 runs: 2 to 3 s each on 4 vCPUs (AMD EPYC), summing to 31 s.", "Its runs, timed or not, include those on the perfect crystal, and the semilocal search for the defect's structures."]}}